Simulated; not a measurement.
{"formula": "Sc6Os7Al16", "space_group": "Fm-3m", "property": "orbital make-up of the electronic states", "method": {"name": "r²SCAN, with Löwdin's projections of the states", "program": "our DFT code", "known_error": "In our tests on 61 crystals, our DFT code and VASP agreed within 0.05 eV on a centre and 1 point on a share nine times in ten, but another choice of orbitals often changes a share by 10 to 60% of itself, and typically moves a centre by 0.1 eV, or by 0.3 for an early metal's d and 0.7 for a metal's p."}, "notes": ["Our DFT code projects the states on free atoms' orbitals, made orthogonal by Löwdin's method, and our own script averages over energy, so counts and shares are approximate.", "A shell's centre is the mean energy of the middle 80% of its filled states, over all its element's atoms, and its marks are the means around their 10% and 90% points. Its count includes its share of the bonds, so a formally empty shell has one too.", "Energies are from the Fermi level, and states are counted down to −12 eV, or −17 for Sc 3d and Al 3p. A shell may have gaps between its marks, so its centre is a mean and needn't be a level. Weight in a distant band can pull a mark far out, and the centre too.", "Densities of states are of both spins, and are converged to about 5%, except beside narrow peaks and in dips. Those at the Fermi level are averaged over about 0.1 eV, so beside a steep edge they take in its tail.", "The rest of the states lies in shells that aren't named, such as most elements' outer s, or in no orbital, as between the atoms. Most metals' empty p shells aren't projected on, so their neighbours' counts and shares take in part of that weight.", "The d shell of Sc is wide enough to take in part of the neighbours' states, so its weight in the filled states and at the Fermi level can be too high.", "These states are calculated without spin–orbit coupling, which would split Os 5d."], "values": {"filled_shells": {"Sc 3d": {"electrons_per_atom": 1.9, "centre_eV": -1.85, "lower_mark_eV": -5.2, "upper_mark_eV": -0.2}, "Os 5d": {"electrons_per_atom": 7.4, "centre_eV": -2.51, "lower_mark_eV": -4.8, "upper_mark_eV": -0.9}, "Al 3p": {"electrons_per_atom": 2.2, "centre_eV": -3.64, "lower_mark_eV": -7.6, "upper_mark_eV": -0.6}}, "states_at_the_fermi_level_per_eV_per_atom": 0.44, "mean_states_per_eV_per_atom_in_ranges_from_the_fermi_level": {"−1.5 to 0 eV": 0.59, "−0.3 to 0 eV": 0.69, "0 to 0.3 eV": 0.35, "0 to 1.5 eV": 0.51}, "shares_at_the_fermi_level_percent": {"Al 3p": 33, "Sc 3d": 29, "Os 5d": 28, "the rest": 10}, "states_at_the_fermi_level_per_eV_per_atom_of_its_element": {"Sc 3d": 0.61, "Os 5d": 0.52, "Al 3p": 0.26}}, "structure": {"cell": {"a": 12.341}, "sites": [["Sc", "24e", 0.2856, 0, 0], ["Os", "4a", 0, 0, 0], ["Os", "24d", 0, 0.25, 0.25], ["Al", "32f", 0.1211, 0.1211, 0.1211], ["Al", "32f", 0.3366, 0.3366, 0.3366]], "relaxed_in": "r²SCAN", "starting_structure": "a calculated one from the Materials Project"}, "ground_state": {"method": "r²SCAN", "program": "our DFT code", "energy_above_hull_meV_per_atom": 3, "magnetic_order": "none"}, "notes_on_the_results": {"notes": ["Within 1.5 eV of the Fermi level the density of states, per eV and atom and averaged over about 0.1 eV, is highest (1.13) at +1.10 eV. It stays above half of that from +0.93 to +1.28 eV. Within 1.5 eV of the Fermi level it is lowest (0.18) at the upper end of that range.", "The remaining notes are on the crystal's structure and ground state.", "Spin–orbit coupling takes the ground state's density of states at the Fermi level from 0.44 to 0.55 per eV per atom."]}, "run_times": {"this_property": ["Our DFT code, r²SCAN single point with density of states (29 atoms, 5×5×5 k-mesh, 9×9×9 k-mesh for the density of states): 24 s on 16 vCPUs (AMD EPYC)."]}}